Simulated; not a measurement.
{"formula": "Fe(H2PO2)3", "space_group": "R-3", "property": "dielectric response", "method": {"name": "r²SCAN+rVV10 finite displacements for the vibrations and the Born charges, by forces and Berry phases, and HSE06 perturbation theory for the electronic permittivity, at 0 K, in its magnetic order", "program": "dft", "known_error": "In our tests of this method on magnetic insulators in which HSE06 gave a value, most of them with a U, the electronic permittivity was typically 5% from the measured one (12 crystals, whose mean errors reached 10%), and the static one typically 7% (15, many measured at room temperature, whose mean errors reached 21%), but no tested crystal was molecular or hydrogen-bonded or was made of layers or chains."}, "notes": ["Perturbation theory here doesn't take r²SCAN with spin, so the electronic permittivity is HSE06's, on the same structure.", "Harmonic stretches of bonds to H lie several per cent above the real ones.", "Any group that turns in the real crystal, and would add to the static permittivity, is held here in one orientation.", "The indices and the reflectance, at normal incidence, hold well below the gap and above the vibrations, and the polarisability is by Clausius and Mossotti's relation. A single permittivity is a mean over directions, and the single index and the reflectance follow from the mean electronic permittivity. The principal indices are listed lowest first, and the birefringence is their spread.", "Tensors have x along a and y in the plane of a and b, and a Born tensor is that of the atom at its site's listed position, with a row for each direction of the field. An element's sites are numbered in the structure's order.", "The listed frequencies are harmonic, at Γ and transverse, with each degenerate set given once. Stability away from Γ wasn't calculated.", "The remaining notes are on the crystal's structure and ground state.", "Without a U, the gap in r²SCAN+rVV10 of a compound with moments on an open d shell can be several times too narrow.", "r²SCAN+rVV10 can choose the wrong magnetic order, or give one to a crystal that really has none."], "structure": {"cell": {"a": 10.761, "c": 9.707}, "sites": [["Fe", "3a", 0, 0, 0], ["Fe", "3b", 0, 0, 0.5], ["H", "18f", 0, 0.3409, 0.4187], ["H", "18f", 0.0698, 0.5049, 0.9046], ["P", "18f", 0.0129, 0.8057, 0.2461], ["O", "18f", 0.0432, 0.1702, 0.6182], ["O", "18f", 0.0538, 0.1739, 0.8839]], "relaxed_in": "r²SCAN+rVV10", "starting_structure": "a measured one from the Crystallography Open Database"}, "values": {"static_permittivity": 6.01, "electronic_permittivity": 3.03, "ionic_permittivity": 2.97, "refractive_index": 1.74, "principal_refractive_indices": [1.707, 1.707, 1.81], "birefringence": 0.103, "reflectance_below_the_gap": 0.073, "electronic_polarisability_Å3_per_formula_unit": 15.7, "static_permittivity_tensor": [[5.07, 0, 0], [0, 5.07, 0], [0, 0, 7.89]], "electronic_permittivity_tensor": [[2.91, 0, 0], [0, 2.91, 0], [0, 0, 3.28]], "born_charges_e": [{"site": "Fe1", "mean": 3.89, "tensor": [[3.39, -0.59, 0], [0.59, 3.39, 0], [0, 0, 4.89]]}, {"site": "Fe2", "mean": 3.9, "tensor": [[3.39, -0.45, 0], [0.45, 3.39, 0], [0, 0, 4.93]]}, {"site": "H1", "mean": -0.18, "tensor": [[-0.1, -0.03, 0.01], [0.01, -0.19, -0.01], [0.02, 0, -0.26]]}, {"site": "H2", "mean": -0.25, "tensor": [[-0.19, -0.09, -0.01], [0.03, -0.3, 0.04], [0, 0.05, -0.28]]}, {"site": "P", "mean": 2.73, "tensor": [[2.56, -0.07, -0.03], [-0.59, 1.81, 0.08], [0.12, 0.1, 3.81]]}, {"site": "O1", "mean": -1.8, "tensor": [[-1.39, 0.35, 0.66], [0.4, -1.52, -0.6], [0.72, -0.71, -2.5]]}, {"site": "O2", "mean": -1.79, "tensor": [[-1.38, 0.34, -0.58], [0.3, -1.57, 0.58], [-0.77, 0.71, -2.41]]}], "infrared_active_frequencies_cm-1": [69, 112, 138, 152, 160, 182, 219, 253, 256, 285, 330, 352, 354, 366, 454, 464, 790, 798, 940, 949, 1008, 1029, 1050, 1062, 1099, 1109, 1114, 1122, 2463, 2464, 2506, 2508], "permittivity_that_each_adds": [0.0, 0.0, 0.01, 0.08, 0.0, 0.04, 0.03, 0.71, 0.11, 0.04, 0.78, 0.15, 0.26, 0.06, 0.11, 0.0, 0.07, 0.0, 0.0, 0.0, 0.0, 0.13, 0.2, 0.01, 0.15, 0.0, 0.0, 0.01, 0.0, 0.01, 0.0, 0.0], "other_optical_frequencies_cm-1": [98, 117, 168, 178, 215, 217, 239, 244, 281, 323, 369, 392, 445, 459, 801, 809, 952, 957, 1035, 1058, 1071, 1091, 1107, 1137, 1143, 1204, 2474, 2479, 2504, 2504], "highest_polar_longitudinal_frequency_cm-1": 2508}, "ground_state": {"method": "r²SCAN+rVV10", "program": "dft", "energy_above_hull_meV_per_atom": 107, "magnetic_order": "ferrimagnetic"}, "notes_on_the_results": {"notes": ["Of the 2.97 that the ions add to the mean permittivity, 0.78 comes from the vibration at 330 cm⁻¹ (kinetic energy 54% O and 34% Fe), 0.71 from that at 253 cm⁻¹ (56% Fe and 40% O) and 0.26 from that at 354 cm⁻¹ (69% O and 20% Fe). The polar vibrations' mean frequency, weighted by what each adds and taken over inverse squares, is 326 cm⁻¹. That leaves out those under 182 cm⁻¹, which together add only 0.09.", "The lowest optical vibration's kinetic energy is 46% O, 38% Fe and 12% P, and the highest one's 97% H.", "The structure's symmetry forbids piezoelectricity.", "For comparison, the crystal was relaxed again and calculated wholly in PBEsol, with a U of 3.5 eV on Fe, without dispersion forces. Its volume there is 5.6% larger. Its gap on the k-mesh is then 2.36 eV. That gives a mean electronic permittivity of 3.36 and a static one of 6.24, with the lowest vibration at 55 cm⁻¹. That relaxation, and any run in PBEsol with phonons or Berry phases, count in this record's times, but not in its values.", "The remaining notes are on the crystal's structure and ground state.", "Its volume ends 8% smaller than in the measured structure from which it began. The calculation leaves out thermal and zero-point expansion.", "Its opposed Fe moments are equal, as in an antiferromagnet, and it counts as ferrimagnetic only because no symmetry relates their sites."]}, "run_times": {"this_property": ["r²SCAN+rVV10 finite-difference Γ-point phonons with their ground state (32 atoms, 54 k-points, spin-polarised): 17 min on 16 vCPUs (Intel Xeon).", "r²SCAN+rVV10 single point with Berry-phase polarisation, 33 runs (32 atoms, 4×4×4 k-mesh, spin-polarised): 7 to 56 s each on 16 vCPUs, summing to 16 min.", "HSE06 single point (32 atoms, 3×3×3 k-mesh, spin-polarised): 21 s on 16 vCPUs (AMD EPYC).", "HSE06 DFPT permittivity and Born charges with their ground state (32 atoms, 3×3×3 k-mesh, further k-points of its own for the field's response, spin-polarised): 5.1 min on 32 vCPUs (Intel Xeon).", "PBEsol+U single point (32 atoms, 54 k-points, spin-polarised): 12 s on 4 vCPUs (AMD EPYC).", "PBEsol+U relaxation, 2 runs (32 atoms, spin-polarised): 14 s (128 k-points, 2 steps) and 17 s (54 k-points, 9 steps) on 16 vCPUs (AMD EPYC).", "PBEsol+U single point with band energies, 2 runs (32 atoms, 128 k-points, spin-polarised): 9 s (bands at 18 k-points) and 27 s (bands at 32 k-points) on 16 vCPUs (AMD EPYC).", "PBEsol+U DFPT Γ-point phonons, permittivity and Born charges with their ground state (32 atoms, 54 k-points, further k-points of its own for the field's response, spin-polarised): 66 s on 16 vCPUs (AMD EPYC).", "Together these used 12 vCPU-hours."]}}